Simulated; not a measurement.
{"formula": "Gd2HfO5", "space_group": "Cmcm", "property": "phonon spectrum", "method": {"name": "harmonic phonons by finite displacements in r²SCAN", "program": "The DFT code for the forces and phonopy 4.13 for the interpolation, with our own scripts for the force constants and sums", "known_error": "In our tests of r²SCAN on magnetic insulators, mostly with a U, the highest optical frequency at Γ, without any longitudinal shift, was typically 1% from the measured one and at worst 35% (17 crystals), and the entropy, which lacks the spins' part, up to 22% too low (4)."}, "notes": ["The force constants are from frozen waves at 6 distinct wavevectors, on a superlattice that is at least 8 Å across.", "The LO–TO splitting is from Born charges and ε∞ found by perturbation theory with PBEsol, on the crystal as relaxed in PBEsol, so the longitudinal modes and the highest frequency are less sure than the rest.", "The optical frequencies at Γ are without the shift of the longitudinal modes.", "The sums over the modes are given whether or not the crystal survives to each temperature, and leave out anharmonicity, thermal expansion and the spins' part.", "An instability between the calculated wavevectors could be missed, as could a weak one to a uniform strain.", "The Debye temperature is that of a Debye spectrum with the same mean frequency, and can lie far from the usual one, which rests on the sound waves.", "The dispersion's lines are in the reciprocal axes of the conventional cell, and run from Γ up to the wave that doubles the primitive cell. A point with * is interpolated, which is least sure for the lowest branches, and can make a real mode imaginary. At ζ = 0 the longitudinal modes have their shift for that direction. On a superlattice under 10 Å across, a low mode with * can be off by half or more, as one was in our test of HfVGe. Here the interpolation may well make the lowest modes too soft.", "Wavevectors q are in the reciprocal axes of the conventional cell. After ≡ comes the shortest equivalent one.", "The values leave out spin–orbit coupling.", "The remaining notes are on the crystal's structure and ground state.", "The gap in r²SCAN is typically 20 to 30% too narrow, by our tests.", "r²SCAN can choose the wrong magnetic order, or give one to a crystal that really has none."], "caution": "Some of these results are doubtful; see the notes after them.", "structure": {"cell": {"a": 4.117, "b": 11.4, "c": 10.922}, "sites": [["Gd", "8f", 0, 0.1392, 0.0676], ["Hf", "4c", 0, 0.8252, 0.25], ["O", "4c", 0, 0.2706, 0.25], ["O", "8f", 0, 0.0491, 0.6195], ["O", "8f", 0, 0.288, 0.5901]], "relaxed_in": "r²SCAN", "starting_structure": "a calculated one from the Materials Project"}, "values": {"has_imaginary_modes": false, "highest_frequency_cm-1": 744, "optical_frequencies_at_gamma_cm-1": [67, 83, 85, 94, 106, 106, 110, 121, 136, 142, 143, 159, 168, 169, 182, 190, 194, 211, 223, 242, 279, 297, 313, 323, 352, 356, 369, 379, 392, 406, 409, 422, 440, 463, 466, 478, 479, 508, 530, 535, 547, 579, 672, 690, 700], "highest_longitudinal_frequency_at_gamma_cm-1": 744, "frequencies_at_zone_boundary_cm-1": {"q = (1, 0, 0) ≡ (0, 1, 0)": [25, 62, 76, 79, 95, 95, 98, 99, 105, 114, 116, 125, 126, 148, 154, 179, 181, 183, 185, 192, 201, 216, 277, 286, 289, 295, 323, 351, 379, 386, 391, 392, 402, 419, 434, 439, 460, 477, 493, 508, 527, 529, 547, 555, 599, 633, 725, 738], "q = (0, 0, 1/2)": [42, 42, 43, 43, 85, 85, 98, 98, 115, 115, 128, 128, 133, 133, 146, 146, 188, 188, 202, 202, 212, 212, 266, 266, 315, 315, 365, 365, 372, 372, 385, 385, 419, 419, 447, 447, 471, 471, 491, 491, 525, 525, 541, 541, 665, 665, 696, 696], "q = (1, 0, 1/2) ≡ (0, 1, 1/2)": [50, 50, 75, 75, 89, 89, 105, 105, 109, 109, 118, 118, 149, 149, 150, 150, 176, 176, 204, 204, 208, 208, 280, 280, 291, 291, 356, 356, 366, 366, 385, 385, 401, 401, 455, 455, 475, 475, 491, 491, 536, 536, 541, 541, 619, 619, 730, 730], "q = (1/2, 1/2, 0)": [74, 77, 95, 106, 107, 112, 121, 129, 138, 142, 152, 160, 167, 178, 191, 197, 199, 209, 221, 232, 235, 246, 266, 297, 304, 304, 318, 329, 332, 336, 347, 351, 353, 365, 430, 431, 452, 455, 523, 536, 537, 555, 610, 620, 627, 654, 712, 720], "q = (1/2, 1/2, 1/2)": [84, 84, 92, 92, 112, 112, 127, 127, 144, 144, 157, 157, 168, 168, 177, 177, 217, 217, 226, 226, 235, 235, 285, 285, 307, 307, 321, 321, 335, 335, 340, 340, 370, 370, 432, 432, 451, 451, 527, 527, 549, 549, 613, 613, 642, 642, 716, 716]}, "dispersion_cm-1": {"(ζ, 0, 0)": {"ζ = 0": [0, 0, 0, 67, 83, 85, 94, 106, 110, 111, 121, 136, 142, 143, 159, 168, 169, 182, 190, 194, 218, 223, 242, 279, 297, 313, 323, 352, 356, 369, 392, 406, 409, 422, 440, 463, 466, 478, 479, 508, 518, 535, 547, 579, 626, 672, 690, 700], "ζ = 1/2*": [77, 90, 94, 101, 107, 117, 120, 120, 126, 147, 152, 157, 169, 177, 197, 199, 201, 211, 221, 222, 242, 248, 275, 289, 290, 311, 320, 326, 333, 335, 345, 352, 359, 364, 429, 432, 452, 454, 524, 536, 540, 554, 607, 620, 623, 654, 714, 720], "ζ = 1": [25, 62, 76, 79, 95, 95, 98, 99, 105, 114, 116, 125, 126, 148, 154, 179, 181, 183, 185, 192, 201, 216, 277, 286, 289, 295, 323, 351, 379, 386, 391, 392, 402, 419, 434, 439, 460, 477, 493, 508, 527, 529, 547, 555, 599, 633, 725, 738]}, "(0, ζ, 0)": {"ζ = 0": [0, 0, 0, 67, 83, 85, 94, 106, 106, 110, 121, 136, 142, 143, 159, 168, 171, 182, 190, 194, 211, 223, 242, 287, 297, 313, 323, 356, 369, 379, 382, 392, 406, 409, 440, 463, 466, 478, 479, 508, 530, 532, 547, 563, 579, 672, 700, 744], "ζ = 1/2*": [15, 40, 71, 82, 84, 91, 93, 101, 107, 107, 117, 124, 128, 152, 157, 176, 178, 179, 182, 204, 208, 214, 262, 282, 296, 306, 322, 354, 377, 378, 389, 392, 404, 417, 424, 456, 462, 478, 489, 508, 529, 530, 548, 556, 589, 654, 713, 742], "ζ = 1": [25, 62, 76, 79, 95, 95, 98, 99, 105, 114, 116, 125, 126, 148, 154, 179, 181, 183, 185, 192, 201, 216, 277, 286, 289, 295, 323, 351, 379, 386, 391, 392, 402, 419, 434, 439, 460, 477, 493, 508, 527, 529, 547, 555, 599, 633, 725, 738]}, "(0, 0, ζ)": {"ζ = 0": [0, 0, 0, 67, 83, 85, 94, 106, 106, 110, 121, 136, 142, 143, 159, 168, 169, 182, 190, 197, 211, 223, 253, 279, 313, 323, 352, 356, 369, 379, 392, 392, 409, 422, 440, 463, 466, 474, 478, 504, 508, 530, 535, 547, 651, 672, 690, 700], "ζ = 1/4*": [21, 22, 44, 58, 66, 91, 104, 109, 112, 112, 119, 124, 139, 139, 153, 158, 176, 191, 195, 199, 209, 220, 257, 275, 313, 319, 358, 360, 368, 381, 385, 390, 414, 421, 442, 456, 468, 474, 482, 502, 512, 532, 534, 546, 656, 671, 692, 699], "ζ = 1/2": [42, 42, 43, 43, 85, 85, 98, 98, 115, 115, 128, 128, 133, 133, 146, 146, 188, 188, 202, 202, 212, 212, 266, 266, 315, 315, 365, 365, 372, 372, 385, 385, 419, 419, 447, 447, 471, 471, 491, 491, 525, 525, 541, 541, 665, 665, 696, 696]}}, "density_of_states": {"bin_width_cm-1": 40, "percent_of_modes": [1, 4, 12, 11, 9, 8, 3, 7, 8, 6, 4, 6, 3, 6, 2, 4, 2, 3, 1]}, "mean_frequency_cm-1": 313, "mean_frequency_by_element_cm-1": {"Gd": 150, "Hf": 159, "O": 408}, "debye_temperature_of_the_mean_frequency_K": 600, "widest_gap_cm-1": 18, "branch_groups": [{"branches": 46, "range_cm-1": [0, 672], "kinetic_energy_percent": {"O": 61, "Gd": 26, "Hf": 13}}, {"branches": 2, "range_cm-1": [690, 744], "kinetic_energy_percent": {"O": 98}}], "zero_point_energy_meV_per_atom": 58.1, "vibrational_free_energy_meV_per_atom": {"50 K": 58, "100 K": 56, "200 K": 45, "298 K": 25, "600 K": -72, "1000 K": -257}, "vibrational_entropy_J_per_K_mol_atoms": {"50 K": 1.8, "100 K": 6.3, "200 K": 15.3, "298 K": 22.6, "600 K": 38.1, "1000 K": 50.3}, "isochoric_heat_capacity_J_per_K_mol_atoms": {"50 K": 3.9, "100 K": 9.4, "200 K": 16.6, "298 K": 20.1, "600 K": 23.5, "1000 K": 24.4}, "isochoric_specific_heat_at_298_K_J_per_g_K": 0.281, "mean_on_site_force_constant_N_per_m": {"Gd": 263, "Hf": 354, "O": 182}, "rms_displacement_along_one_axis_at_298_K_Å": null, "rms_displacement_along_one_axis_at_0_K_Å": null, "rms_displacement_by_axis_at_298_K_Å": null}, "ground_state": {"method": "r²SCAN", "program": "dft", "energy_above_hull_meV_per_atom": 55, "magnetic_order": "antiferromagnetic"}, "notes_on_the_results": {"notes": ["No mode is imaginary at the wavevectors that were calculated. Between them the interpolation dips to 5i cm⁻¹ in a few modes, which is probably its own error.", "The zone's boundary is listed only where a wave doubles the cell. The softest mode there has 54% of its kinetic energy on Gd, 34% on Hf and 12% on O, and moves the atoms mostly along a.", "The displacements are unsettled and may be far off, and the sums at 50 to 200 K are less sure than the rest, since they rest on the longest waves, which the interpolation makes too soft.", "The forces are those of its calculated antiferromagnetic order at 0 K.", "The remaining notes are on the crystal's structure and ground state.", "Another structure of this formula, one from the Materials Project in space group Pnma, lies 6 meV per atom below the crystal."]}, "run_times": {"this_property": ["r²SCAN single point (16 atoms, 48 k-points, spin-polarised): 58 s on 4 vCPUs (AMD EPYC).", "r²SCAN single point, 65 runs (spin-polarised): from 15 s (16 atoms, 48 k-points) to 45 s (32 atoms, 24 k-points) on 16 vCPUs (AMD EPYC), summing to 37 min.", "PBEsol single point, 2 runs (16 atoms, spin-polarised): 25 s (48 k-points) and 54 s (180 k-points) on 4 vCPUs (AMD EPYC).", "PBEsol relaxation (16 atoms, 48 k-points, spin-polarised, 6 steps): 14 s on 16 vCPUs (AMD EPYC).", "PBEsol single point with band energies, 2 runs (16 atoms, 180 k-points, spin-polarised): 22 s (bands at 13 k-points) and 35 s (bands at 67 k-points) on 16 vCPUs (AMD EPYC).", "PBEsol DFPT permittivity and Born charges with their ground state (16 atoms, 48 k-points, further k-points of its own for the field's response, spin-polarised): 41 s on 16 vCPUs (AMD EPYC).", "phonopy, phonon spectrum and thermal properties from given force constants (16 atoms): 9 s on 4 vCPUs (Intel Xeon).", "phonopy, phonon density of states from given force constants (16 atoms): 3 s on 4 vCPUs (Intel Xeon).", "phonopy, phonon dispersion from given force constants (16 atoms): 1 s on 4 vCPUs (Intel Xeon).", "Together these used 11 vCPU-hours."]}}